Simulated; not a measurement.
{"formula": "C15H13Br4NO4", "space_group": "P-1", "property": "effective masses", "method": {"name": "r²SCAN+rVV10 without spin–orbit coupling or phonons, as the bare bands' conductivity masses, averaged over each edge's carriers at 300 K", "program": "The DFT code and BoltzTraP2 26.3.1"}, "notes": ["A carrier's mass is the harmonic mean over directions.", "The distance to the next band is the least at one k-point, among the states within 0.1 eV of the edge.", "A density-of-states mass gives the effective density of states at 300 K, and can lie under the conductivity mass where a band isn't parabolic.", "Values are capped at 50 mₑ. A heavier mass is only rough, and the interpolation's noise can make it far too light.", "Coordinates of k are in the reciprocal axes of the conventional cell.", "The remaining notes are on the crystal's structure and ground state.", "In a crystal of molecules, the gap in r²SCAN+rVV10 was typically 35 to 45% narrower than by G₀W₀ in our tests."], "structure": {"cell": {"a": 8.964, "b": 9.547, "c": 11.061, "alpha": 85.38, "beta": 69.74, "gamma": 77.23}, "sites": [["C", "2i", 0.0149, 0.3676, 0.4035], ["C", "2i", 0.0668, 0.148, 0.0595], ["C", "2i", 0.1116, 0.292, 0.0227], ["C", "2i", 0.2339, 0.9269, 0.4676], ["C", "2i", 0.2472, 0.6206, 0.6017], ["C", "2i", 0.2511, 0.7618, 0.6327], ["C", "2i", 0.2634, 0.4363, 0.0729], ["C", "2i", 0.3028, 0.7235, 0.1327], ["C", "2i", 0.3394, 0.5028, 0.6414], ["C", "2i", 0.3479, 0.7794, 0.7011], ["C", "2i", 0.3664, 0.4507, 0.1498], ["C", "2i", 0.3865, 0.5867, 0.1793], ["C", "2i", 0.4402, 0.5188, 0.7113], ["C", "2i", 0.4506, 0.3292, 0.1919], ["C", "2i", 0.4455, 0.6604, 0.7407], ["H", "2i", 0.0232, 0.8628, 0.9831], ["H", "2i", -0.0148, 0.8638, 0.8362], ["H", "2i", 0.0559, 0.2667, 0.3507], ["H", "2i", 0.0441, 0.4569, 0.3374], ["H", "2i", 0.0058, 0.38, 1.049], ["H", "2i", 0.0717, 0.3628, 0.4765], ["H", "2i", 0.172, 0.0607, 0.024], ["H", "2i", 0.1392, 0.0013, 0.4409], ["H", "2i", 0.1778, 0.3004, 0.9196], ["H", "2i", 0.2877, 0.838, 0.3997], ["H", "2i", 0.2938, 0.7112, 0.0393], ["H", "2i", 0.3278, 0.9821, 0.4692], ["H", "2i", 0.4391, 0.2245, 0.1697], ["O", "2i", 0.158, 0.6059, 0.529], ["O", "2i", 0.1555, 0.8746, 0.5951], ["O", "2i", 0.2171, 0.311, 0.0927], ["O", "2i", 0.2258, 0.5281, 0.9996], ["N", "2i", 0.4753, 0.599, 0.2486], ["Br", "2i", 0.0744, 0.7733, 0.2461], ["Br", "2i", 0.3284, 0.3168, 0.6047], ["Br", "2i", 0.351, 0.9684, 0.7377], ["Br", "2i", 0.4144, 0.8799, 0.1174]], "relaxed_in": "r²SCAN+rVV10", "starting_structure": "a measured one from the Crystallography Open Database"}, "values": {"electron_mass_mₑ": 25, "electron_masses_by_direction_mₑ": {"at 20° from [01−1]": 11, "at 18° from [110]": 46, "at 17° from the normal to the bc plane": "over 50"}, "electron_density_of_states_mass_mₑ": 11, "effective_density_of_conduction_states_at_300_K_per_cm3": 9.6e+20, "conduction_bottom_at": "near k = (−0.05, 0.23, 0.25)", "distance_to_the_next_conduction_band_eV": 0.02, "hole_mass_mₑ": 11, "hole_masses_by_direction_mₑ": {"at 6° from a": 5.7, "at 17° from [1−1−1]": 16, "at 25° from [01−1]": 42}, "hole_density_of_states_mass_mₑ": 7.6, "effective_density_of_valence_states_at_300_K_per_cm3": 5.3e+20, "valence_top_at": "near k = (−0.05, 0.23, 0.25)", "distance_to_the_next_valence_band_eV": 0.25}, "ground_state": {"method": "r²SCAN+rVV10", "program": "dft", "energy_above_hull_meV_per_atom": 309, "magnetic_order": "none"}, "notes_on_the_results": {"notes": ["Electrons, whose edge lies at a point near k = (−0.05, 0.23, 0.25): 10.9 mₑ at 20° from [01−1], 46.0 at 18° from [110] and 160 at 17° from the normal to the bc plane, with a harmonic mean of 25.0. Their density-of-states mass, with all bands and valleys, is 11.4 mₑ. At the edge's own wavevector, the next band lies 0.16 eV higher. Among the states within 0.1 eV of the edge, that vertical distance falls to about 0.02 eV.", "The remaining notes are on the crystal's structure and ground state.", "Its volume ends 6% smaller than in the measured structure from which it began. The calculation leaves out thermal and zero-point expansion."], "on_the_method": {"known_error": "We have no test on crystals of molecules or on bands as narrow as its electrons' and holes', whose masses depend strongly on the functional, and whose real carriers often hop as small polarons."}}, "run_times": {"this_property": ["r²SCAN+rVV10 single point with band energies, 6 runs (74 atoms, 12 k-points): from 18 s (bands at 38 k-points) to 4.7 min (bands at 320 k-points) on 16 vCPUs, summing to 8.9 min.", "BoltzTraP2, band interpolation and Boltzmann transport (74 atoms, 5 bands, 217 irreducible k-points): 3 s on 4 vCPUs (AMD EPYC).", "Together these used 2.4 vCPU-hours."]}}